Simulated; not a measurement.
{"formula": "ZnTiSn(PO4)3", "space_group": "R3c", "property": "electric field gradients and quadrupole couplings", "method": {"name": "r²SCAN+U (U = 1.4 eV on Ti)", "program": "dft", "known_error": "In our tests on 74 crystals, none a known magnet or with a U, 83 quadrupole couplings lay typically 10% from the measured ones, but small ones can be far off, and in four salts with nearly degenerate d orbitals Fe's Mössbauer splittings were mostly 1.6 to 3 times too large."}, "notes": ["The gradients are for atoms at rest. Vzz is the tensor's principal value of largest size. A coupling is the size of eQVzz/h, for the isotope's tabulated quadrupole moment Q (Stone, IAEA, INDC(NDS)-0833, 2021). A site's number counts its element's sites in the structure's order.", "Spin–orbit coupling is left out, which can move the gradients at and beside Sn. In our tests it moved some heavy elements' by next to nothing, and Bi's in Bi₂Se₃ by over half.", "The gradients are those of the magnetic state, whose order, uneven filling of the orbitals or slight distortion can give a site a gradient or an asymmetry that the structure's symmetry forbids. Where it makes a site's atoms differ, the largest is given. An NQR line leaves out the hyperfine field of that order, which would split it.", "The remaining notes are on the crystal's structure and ground state.", "r²SCAN+U can choose the wrong magnetic order, or give one to a crystal that really has none.", "A U can give moments to a compound with one d electron that really has none, as it does the metal SrVO₃, and VO₂, whose ions really pair."], "caution": "Some of these results are doubtful; see the notes after them.", "values": {"sites": {"Zn": {"Vzz_1e21_V_per_m2": -1.99, "asymmetry": 0.0, "Vzz_axis": "along c", "isotope": "67Zn", "quadrupole_coupling_size_MHz": 5.87, "highest_NQR_line_MHz": 1.76}, "Ti": {"Vzz_1e21_V_per_m2": -9.15, "asymmetry": 0.0, "isotope": "49Ti", "quadrupole_coupling_size_MHz": 54.7, "highest_NQR_line_MHz": 11.7}, "Sn": {"Vzz_1e21_V_per_m2": 0.64, "asymmetry": 0.0}, "P": {"Vzz_1e21_V_per_m2": 1.87, "asymmetry": 0.74}, "O1": {"Vzz_1e21_V_per_m2": 12.7, "asymmetry": 0.19, "isotope": "17O", "quadrupole_coupling_size_MHz": 7.89, "highest_NQR_line_MHz": 2.35}, "O2": {"Vzz_1e21_V_per_m2": -10.0, "asymmetry": 0.99, "isotope": "17O", "quadrupole_coupling_size_MHz": 6.22, "highest_NQR_line_MHz": 1.65}, "O3": {"Vzz_1e21_V_per_m2": 9.38, "asymmetry": 0.05, "isotope": "17O", "quadrupole_coupling_size_MHz": 5.81, "highest_NQR_line_MHz": 1.74}, "O4": {"Vzz_1e21_V_per_m2": 9.9, "asymmetry": 0.56, "isotope": "17O", "quadrupole_coupling_size_MHz": 6.13, "highest_NQR_line_MHz": 1.74}}}, "structure": {"cell": {"a": 8.685, "c": 20.749}, "sites": [["Zn", "6a", 0, 0, -0.001], ["Ti", "6a", 0, 0, 0.1386], ["Sn", "6a", 0, 0, 0.3508], ["P", "18b", -0.0009, 0.2975, 0.2436], ["O", "18b", 0.0011, 0.2028, 0.3055], ["O", "18b", 0.0128, 0.179, 0.9195], ["O", "18b", 0.1399, 0.4605, 0.8507], ["O", "18b", 0.1644, 0.4836, 0.237]], "relaxed_in": "r²SCAN+U (U = 1.4 eV on Ti)", "starting_structure": "a calculated one from the Materials Project"}, "ground_state": {"method": "r²SCAN+U", "program": "dft", "energy_above_hull_meV_per_atom": 47, "magnetic_order": "ferromagnetic", "kind_of_order_is_decided_in_this_method": false}, "notes_on_the_results": {"notes": ["Where the asymmetry is near 1, Vzz's sign and axis say little.", "The remaining notes are on the crystal's structure and ground state.", "The magnetic order is undecided, since the lowest states are too close to rank with confidence.", "The electrons with a U may settle in several states, and this is the lowest that a search found in this cell."]}, "run_times": {"this_property": ["r²SCAN+U single point with electric field gradients (36 atoms, 128 k-points, spin-polarised): 46 s on 16 vCPUs (AMD EPYC)."]}}